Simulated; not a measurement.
{"formula": "Zn11In", "space_group": "I4_1/amd", "property": "electric field gradients and quadrupole couplings", "method": {"name": "r²SCAN", "program": "dft", "known_error": "In our tests on 74 crystals, 83 quadrupole couplings of various elements lay typically 10% from the measured ones, and within 25% four times in five, though small ones can be far off."}, "notes": ["The gradients are for atoms at rest. Vzz is the tensor's principal value of largest size. A coupling is the size of eQVzz/h, for the isotope's tabulated quadrupole moment Q (Stone, IAEA, INDC(NDS)-0833, 2021). A site's number counts its element's sites in the structure's order.", "Spin–orbit coupling is left out, which can move the gradients at and beside In. In our tests it moved some heavy elements' by next to nothing, and Bi's in Bi₂Se₃ by over half."], "caution": "Some of these results are doubtful; see the notes after them.", "structure": {"origin_choice": 2, "cell": {"a": 10.712, "c": 6.63}, "sites": [["Zn", "4a", 0, 0.75, 0.125], ["Zn", "8c", 0, 0, 0], ["Zn", "32i", 0.1222, 0.0457, 0.6799], ["In", "4b", 0, 0.25, 0.375]], "relaxed_in": "r²SCAN", "starting_structure": "a calculated one from the Alexandria database"}, "values": {"sites": {"Zn1": {"Vzz_1e21_V_per_m2": 2.75, "asymmetry": 0.0, "isotope": "67Zn", "quadrupole_coupling_size_MHz": 8.11, "highest_NQR_line_MHz": 2.43}, "Zn2": {"Vzz_1e21_V_per_m2": 4.66, "asymmetry": 0.52, "isotope": "67Zn", "quadrupole_coupling_size_MHz": 13.7, "highest_NQR_line_MHz": 3.93}, "Zn3": {"Vzz_1e21_V_per_m2": -2.92, "asymmetry": 0.35, "isotope": "67Zn", "quadrupole_coupling_size_MHz": 8.63, "highest_NQR_line_MHz": 2.53}, "In": {"Vzz_1e21_V_per_m2": -4.57, "asymmetry": 0.0, "Vzz_axis": "along c (towards a neighbouring Zn)", "isotope": "115In", "quadrupole_coupling_size_MHz": 85.3, "highest_NQR_line_MHz": 14.2}}}, "ground_state": {"method": "r²SCAN", "program": "dft", "energy_above_hull_meV_per_atom": 38, "magnetic_order": "none"}, "notes_on_the_results": {"notes": ["By Löwdin's projections, In's p orbital along the axis of Vzz holds 0.93 electrons, and the two across it 0.85 each on average. These counts move charge from anions to cations, so they compare only between sites with like neighbours, and to about 0.03 electron. In our tests an imbalance of under 0.2 electron followed the gradient poorly.", "At Zn1, Zn2 and Zn3, a coarser mesh of k-points may change the gradient by up to a quarter, or by 0.04 × 10²¹ V/m² where it is small."]}, "run_times": {"this_property": ["r²SCAN single point with electric field gradients, 2 runs (24 atoms): 26 s (256 k-points) and 45 s (500 k-points) on 16 vCPUs (Intel Xeon).", "r²SCAN single point (24 atoms, 256 k-points): 35 s on 16 vCPUs (Intel Xeon).", "Together these used 28 vCPU-minutes."]}}